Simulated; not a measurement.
{"material": "amorphous SiO₂/largely crystalline HfO₂ with an oxide layer of Ag", "family": "dipole layers between amorphous silica and largely crystalline hafnia", "design": {"dopant": "Ag", "codopant": null, "share": 50}, "added_cations_1e14_per_cm2": {"Ag": 7.26}, "method": "Learned potentials made this structure. NEP89 quenched the two films, and PET-MAD relaxed them, and then, with every mass set to 25 u, melted the middle of the stack at 5000 K, held it at 3200 K for 4.5 ps, cooled it to 1400 K in 9 ps and then to 100 K, and relaxed it. r²SCAN at 500 eV (PAW, Γ point, dipole correction) then relaxed it for up to 12 steps, towards 0.12 eV/Å. Atoms tagged 0 stayed where the potentials put them, and those tagged 2 moved as one body. The undoped stacks' and crystalline oxides' values were calculated beforehand in the DFT code, with the same PAW files. A threshold shift is the vacuum step of a blank, which is the same stack with a layer of HfO₂, less this stack's.", "check_against_measurements": "This method missed its check: for six elements, differences between mean shifts were 0.32 V off, where 0.25 was allowed and predicting no change gives 0.44. That supports a large change's direction, and not its size. The other quantities are unchecked. No measured shift was compared for Ag.", "limits": "There is no silicon channel, gate metal or fixed charge, and the layer was put at the interface by hand. The potentials have no explicit long-range electrostatics. PET-MAD's energies favour large dipoles more than r²SCAN's do, so it probably exaggerates differences between layers. The slab's free faces can set its gap. The melt's height is fixed by an assumed volume for each oxide, which the added thickness mostly repeats.", "note": "This is one small glass. Its step scatters from glass to glass by 0.6 to 1.2 V, depending on the layer, so only the mean of many is a prediction. A state's shares are as the DFT code divides it among the atoms, and another division would give other shares.", "zero_of_the_shifts": "The blank only adds HfO₂ to HfO₂, which should shift nothing, yet its vacuum step lies 0.26 ± 0.05 V from that of the stack with no layer, for an unknown cause. So the zero of these shifts is unsure by about that much, and those from the blank were mostly more negative than the measured ones.", "threshold_shift_of_all_cells_V": {"mean": -0.943, "standard_error": 0.082, "cells": 121, "mean_from_the_stack_with_no_layer": -0.669}, "r2SCAN": {"vacuum_step_hafnia_less_silica_eV": -0.685, "slab_gap_eV": 2.29, "highest_filled_state_shares": {"O": 0.42, "Si": 0.02, "Hf": 0.01, "Ag": 0.55}, "lowest_empty_state_shares": {"O": 0.4, "Si": 0.03, "Hf": 0.07, "Ag": 0.5}, "threshold_shift_V": -0.808, "largest_force_left_eV_per_angstrom": 0.109, "dopants": {"Ag": {"effective_coordination_number": 2.31, "oxygen_bond_angstrom": 2.177, "share_of_its_oxygens_on_Si": 0.67, "share_of_its_oxygens_on_Hf": 0.53}}, "Si_O_Si_bridges": 42, "oxygens_on_one_Si": 12, "O_O_bonds": 0}, "HSE06_on_that_structure": {"vacuum_step_hafnia_less_silica_eV": -0.764, "slab_gap_eV": 3.355}, "structure_from_the_learned_potentials": {"cell_angstrom": [10.5, 10.5, 29.0], "elements": "O Si Si O O Si Si O O Si O O Si O O O O O Si O O O O O O O O O Si O O Si O O O Si Si O O O Si O O O Si O O Si O O Si Si Si O Si O O O O Si O O Si Si Si O Si Si O O O O Hf Hf O Hf Hf O O O Hf Hf O O O O O O O O O O Hf O O O Hf Hf Hf O O O O O O Hf O Hf O O O O O O O O O Hf Hf Hf O O O Hf O O O Hf O O Hf Hf Hf O O Hf O O Hf O O Hf O Hf Ag Ag Ag Ag O Ag O Ag O Ag O Ag", "tags": "100010111110100100110000101010101110111100001000010111000110101000100110121112112212122212122221121221112221121211222221211111121211212222111122111111111111", "positions_angstrom": [[10.223, 0.092, 10.169], [2.773, 7.508, 6.285], [5.548, 6.995, 7.089], [3.584, 1.217, 8.03], [2.464, 1.492, 10.491], [3.217, 6.475, 8.795], [10.348, 4.884, 10.787], [4.837, 3.556, 14.535], [5.33, 1.87, 9.964], [9.902, 1.363, 13.389], [8.565, 2.207, 9.676], [2.497, 7.604, 7.884], [7.863, 6.326, 14.756], [8.548, 8.969, 6.127], [0.393, 4.509, 6.864], [0.634, 6.119, 11.456], [6.854, 7.806, 7.601], [10.115, 5.268, 9.227], [3.705, 1.934, 9.538], [2.628, 4.899, 14.194], [9.142, 8.653, 8.697], [6.147, 5.694, 6.327], [2.276, 0.732, 5.898], [8.913, 0.657, 7.664], [2.63, 2.327, 15.275], [10.33, 0.14, 5.52], [0.819, 1.413, 12.599], [8.212, 4.478, 7.571], [1.746, 2.392, 11.681], [4.796, 1.503, 5.748], [0.731, 3.518, 11.046], [2.027, 4.667, 6.817], [2.963, 6.738, 10.346], [8.76, 1.231, 12.207], [6.33, 4.193, 10.977], [0.05, 9.358, 9.118], [5.419, 3.548, 9.805], [4.493, 4.206, 17.8], [9.728, 10.451, 14.198], [2.159, 8.157, 12.331], [6.69, 4.342, 7.028], [7.545, 0.778, 5.404], [4.416, 7.71, 6.133], [2.776, 3.269, 6.408], [8.938, 0.921, 10.677], [5.593, 3.934, 8.17], [2.401, 5.958, 5.849], [9.656, 5.201, 7.679], [9.346, 6.672, 7.068], [7.399, 5.67, 13.297], [8.824, 0.057, 6.132], [3.17, 3.361, 14.202], [1.618, 7.371, 11.091], [0.856, 8.28, 9.971], [1.202, 10.078, 6.225], [2.55, 5.073, 8.305], [4.798, 6.534, 8.449], [8.847, 4.777, 11.387], [3.774, 3.581, 9.838], [6.364, 1.635, 6.161], [6.755, 6.666, 10.986], [6.475, 1.238, 7.743], [7.356, 5.357, 11.671], [3.366, 1.736, 6.514], [7.773, 1.135, 8.726], [0.888, 9.844, 7.815], [2.906, 6.374, 14.831], [8.456, 7.984, 7.393], [6.737, 3.186, 5.916], [3.741, 5.968, 16.257], [7.624, 0.093, 10.008], [1.851, 8.677, 5.632], [4.679, 3.248, 19.526], [4.554, 2.142, 23.17], [4.788, 6.785, 19.079], [8.03, 4.486, 18.903], [3.193, 5.865, 18.221], [2.803, 0.993, 23.594], [0.857, 1.933, 19.042], [7.147, 3.785, 16.905], [2.801, 10.059, 22.067], [6.307, 10.057, 22.065], [9.714, 4.721, 20.001], [4.554, 3.394, 21.589], [8.224, 9.379, 17.728], [6.306, 8.685, 23.535], [9.804, 8.684, 23.547], [8.065, 8.646, 21.584], [9.646, 3.483, 17.836], [2.802, 6.246, 23.596], [6.714, 0.051, 15.919], [4.554, 0.67, 21.78], [9.802, 4.804, 22.071], [8.054, 5.922, 21.776], [6.305, 0.992, 23.594], [4.671, 9.624, 17.598], [8.343, 8.198, 19.405], [4.554, 7.392, 23.167], [8.934, 3.306, 16.006], [1.046, 8.646, 21.584], [8.056, 3.396, 21.587], [10.158, 7.529, 19.145], [7.792, 6.396, 18.709], [0.636, 10.064, 17.723], [1.053, 0.673, 21.778], [2.801, 4.805, 22.074], [4.553, 5.919, 21.781], [0.868, 3.833, 19.321], [2.486, 7.735, 18.591], [6.306, 3.434, 23.542], [8.957, 5.281, 15.402], [8.056, 0.673, 21.775], [1.403, 5.04, 17.861], [7.84, 1.507, 18.838], [1.053, 3.395, 21.591], [2.8, 8.685, 23.535], [6.304, 6.244, 23.594], [8.056, 2.14, 23.169], [6.304, 4.806, 22.071], [8.504, 9.772, 15.72], [4.555, 8.644, 21.584], [9.15, 1.207, 16.445], [2.81, 9.863, 19.999], [1.05, 8.966, 19.361], [4.035, 7.277, 14.129], [9.735, 9.994, 19.928], [6.311, 4.277, 19.908], [8.056, 7.392, 23.167], [5.025, 1.537, 18.737], [9.8, 3.432, 23.545], [9.749, 0.994, 18.384], [6.451, 0.284, 18.109], [1.05, 7.393, 23.168], [2.888, 4.414, 19.876], [9.801, 6.24, 23.596], [9.804, 10.054, 22.069], [9.804, 0.989, 23.596], [1.052, 5.921, 21.78], [4.359, 8.652, 19.359], [8.35, 7.894, 14.894], [6.5, 6.24, 15.645], [5.448, 4.685, 16.104], [2.804, 3.435, 23.546], [1.053, 2.139, 23.173], [5.602, 1.599, 15.05], [3.306, 0.734, 16.547], [0.705, 9.084, 13.436], [4.872, 7.228, 12.131], [2.94, 2.914, 12.643], [4.528, 8.632, 15.7], [1.503, 7.046, 15.196], [7.136, 8.593, 10.496], [9.56, 2.671, 14.222], [10.367, 6.497, 16.923], [6.342, 9.5, 19.723], [1.336, 8.862, 16.175]]}, "structure_after_r2SCAN": {"cell_angstrom": [10.5, 10.5, 29.0], "elements": "O Si Si O O Si Si O O Si O O Si O O O O O Si O O O O O O O O O Si O O Si O O O Si Si O O O Si O O O Si O O Si O O Si Si Si O Si O O O O Si O O Si Si Si O Si Si O O O O Hf Hf O Hf Hf O O O Hf Hf O O O O O O O O O O Hf O O O Hf Hf Hf O O O O O O Hf O Hf O O O O O O O O O Hf Hf Hf O O O Hf O O O Hf O O Hf Hf Hf O O Hf O O Hf O O Hf O Hf Ag Ag Ag Ag O Ag O Ag O Ag O Ag", "tags": "100010111110100100110000101010101110111100001000010111000110101000100110121112112212122212122221121221112221121211222221211111121211212222111122111111111111", "positions_angstrom": [[10.19, 0.071, 10.172], [2.773, 7.508, 6.285], [5.548, 6.995, 7.089], [3.584, 1.217, 8.03], [2.386, 1.439, 10.431], [3.217, 6.475, 8.795], [10.339, 4.865, 10.787], [4.64, 3.37, 14.542], [5.281, 1.831, 9.97], [9.8, 1.201, 13.383], [8.548, 2.179, 9.71], [2.497, 7.604, 7.884], [7.691, 6.136, 14.732], [8.548, 8.969, 6.127], [0.393, 4.509, 6.864], [0.649, 6.094, 11.446], [6.854, 7.806, 7.601], [10.115, 5.268, 9.227], [3.659, 1.908, 9.542], [2.362, 4.631, 14.192], [9.142, 8.653, 8.697], [6.147, 5.694, 6.327], [2.276, 0.732, 5.898], [8.913, 0.657, 7.664], [2.449, 2.064, 15.236], [10.33, 0.14, 5.52], [0.682, 1.302, 12.528], [8.212, 4.478, 7.571], [1.642, 2.286, 11.647], [4.796, 1.503, 5.748], [0.683, 3.471, 11.033], [2.027, 4.667, 6.817], [2.965, 6.732, 10.346], [8.635, 1.095, 12.218], [6.308, 4.146, 10.933], [0.05, 9.358, 9.118], [5.384, 3.504, 9.781], [4.282, 3.953, 17.744], [9.598, 10.283, 14.172], [2.142, 8.201, 12.29], [6.69, 4.342, 7.028], [7.545, 0.778, 5.404], [4.416, 7.71, 6.133], [2.776, 3.269, 6.408], [8.883, 0.863, 10.687], [5.593, 3.934, 8.17], [2.401, 5.958, 5.849], [9.656, 5.201, 7.679], [9.346, 6.672, 7.068], [7.25, 5.508, 13.261], [8.824, 0.057, 6.132], [2.991, 3.134, 14.196], [1.614, 7.364, 11.079], [0.85, 8.258, 9.948], [1.202, 10.078, 6.225], [2.55, 5.073, 8.305], [4.798, 6.534, 8.449], [8.84, 4.761, 11.387], [3.739, 3.552, 9.823], [6.364, 1.635, 6.161], [6.782, 6.622, 10.942], [6.475, 1.238, 7.743], [7.325, 5.292, 11.635], [3.366, 1.736, 6.514], [7.773, 1.135, 8.726], [0.888, 9.844, 7.815], [2.71, 6.121, 14.759], [8.456, 7.984, 7.393], [6.737, 3.186, 5.916], [3.516, 5.734, 16.205], [7.588, 0.057, 9.971], [1.851, 8.677, 5.632], [4.401, 2.947, 19.452], [4.285, 1.775, 23.109], [4.502, 6.475, 19.044], [7.768, 4.174, 18.874], [2.923, 5.566, 18.151], [2.534, 0.626, 23.533], [0.586, 1.618, 19.005], [6.935, 3.554, 16.849], [2.532, 9.692, 22.006], [6.038, 9.691, 22.004], [9.455, 4.401, 19.948], [4.285, 3.028, 21.527], [7.985, 9.11, 17.656], [6.037, 8.318, 23.474], [9.535, 8.317, 23.485], [7.796, 8.28, 21.522], [9.416, 3.21, 17.802], [2.533, 5.879, 23.534], [6.505, -0.19, 15.838], [4.285, 0.303, 21.718], [9.532, 4.437, 22.01], [7.784, 5.556, 21.714], [6.036, 0.626, 23.532], [4.448, 9.312, 17.524], [8.068, 7.896, 19.336], [4.284, 7.025, 23.106], [8.734, 3.083, 15.982], [0.777, 8.279, 21.522], [7.787, 3.03, 21.525], [9.88, 7.222, 19.075], [7.507, 6.084, 18.675], [0.329, 9.75, 17.656], [0.784, 0.306, 21.717], [2.532, 4.439, 22.012], [4.284, 5.553, 21.719], [0.607, 3.525, 19.252], [2.213, 7.44, 18.483], [6.036, 3.067, 23.48], [8.76, 5.067, 15.378], [7.787, 0.306, 21.714], [1.145, 4.736, 17.782], [7.569, 1.231, 18.762], [0.784, 3.028, 21.53], [2.531, 8.318, 23.474], [6.035, 5.878, 23.533], [7.787, 1.773, 23.108], [6.035, 4.44, 22.009], [8.312, 9.567, 15.67], [4.286, 8.278, 21.522], [8.915, 0.975, 16.397], [2.538, 9.526, 19.938], [0.782, 8.648, 19.296], [3.894, 6.926, 14.028], [9.463, 9.676, 19.872], [6.043, 3.94, 19.855], [7.786, 7.025, 23.105], [4.765, 1.26, 18.615], [9.53, 3.065, 23.484], [9.482, 0.69, 18.346], [6.195, -0.014, 18.034], [0.781, 7.026, 23.107], [2.62, 4.1, 19.806], [9.532, 5.874, 23.535], [9.535, 9.687, 22.008], [9.535, 0.622, 23.535], [0.782, 5.554, 21.719], [4.098, 8.342, 19.288], [8.19, 7.696, 14.817], [6.327, 6.054, 15.616], [5.254, 4.506, 16.08], [2.535, 3.068, 23.485], [0.784, 1.772, 23.112], [5.439, 1.414, 15.01], [3.133, 0.439, 16.448], [0.636, 8.976, 13.441], [4.876, 7.08, 12.119], [2.852, 2.714, 12.622], [4.345, 8.363, 15.585], [1.331, 6.863, 15.064], [7.086, 8.578, 10.533], [9.481, 2.504, 14.228], [10.176, 6.274, 16.847], [6.081, 9.192, 19.654], [1.192, 8.617, 16.142]]}, "run_times": ["melt and quench of 2 cells with the learned potential PET-MAD, 64 runs (156 atoms): 2,082 to 5,046 s each on 4 vCPUs (AMD EPYC, Intel Xeon).", "r²SCAN relaxation, 124 runs (156 atoms): 103 to 966 s each on 16 vCPUs (AMD EPYC, Intel Xeon).", "HSE06 single point, 4 runs (156 atoms): 426 to 676 s each on 16 vCPUs (AMD EPYC, Intel Xeon)."]}